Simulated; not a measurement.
{"formula": "Cu(HSeO3)2", "space_group": "P2_1/c", "property": "refractive index and optical absorption", "method": {"name": "r²SCAN by independent particles, moved to HSE06's gap, without excitons, local fields, phonons or spin–orbit coupling", "program": "dft", "known_error": "We have no test on magnets, and in our tests on 54 other crystals with direct gaps over 1.2 eV, it missed the refractive index measured below the gap by 3% on average."}, "notes": ["The onsets share the error of HSE06's gap. In our tests on nine magnetic oxides of copper, HSE06's gap was always wider than the measured one, by 1.4 eV on average.", "The remaining notes are on the crystal's structure and ground state.", "r²SCAN can choose the wrong magnetic order, or give one to a crystal that really has none."], "caution": "Some of these results are doubtful; see the notes after them.", "values": {"refractive_index_at_long_wavelengths": 1.77, "electronic_permittivity": 3.13, "refractive_index_at_589_nm": 1.8, "refractive_index_at_589_nm_by_polarisation": {"along c": 1.72, "along b": 1.81, "perpendicular to the bc plane": 1.87}, "birefringence_at_long_wavelengths": 0.127, "birefringence_at_589_nm": 0.145, "abbe_number": 35, "onset_of_direct_absorption_at_1_per_μm_eV": 4.34, "onset_above_band_gap_eV": 0.05, "onset_of_direct_absorption_at_10_per_μm_eV": 4.34, "direct_absorption_at_589_nm_per_μm": 0, "efficiency_of_an_ideal_solar_cell_0.5_μm_thick_by_direct_absorption_percent": 0.0}, "structure": {"cell": {"a": 5.855, "b": 7.327, "c": 8.584, "beta": 131.21}, "sites": [["Cu", "2a", 0, 0, 0], ["H", "4e", 0.0722, 0.0961, 0.6662], ["Se", "4e", 0.3628, 0.6669, 0.2857], ["O", "4e", 0.0809, 0.7375, 0.0375], ["O", "4e", 0.1657, 0.0167, 0.7898], ["O", "4e", 0.4205, 0.0498, 0.2433]], "relaxed_in": "r²SCAN", "starting_structure": "a calculated one from the Materials Project"}, "ground_state": {"method": "r²SCAN", "program": "dft", "energy_above_hull_meV_per_atom": 0, "magnetic_order": "antiferromagnetic"}, "notes_on_the_results": {"notes": ["Every transition is moved up by 2.39 eV, which makes the least direct gap 4.34 eV, as in HSE06. The band gap in HSE06 is 4.29 eV, and without phonons nothing is absorbed between the two.", "The transition across r²SCAN's least direct gap is forbidden or nearly so: its Kane energy 2|p|²/m is under 0.01 eV. The first transition at that point whose mean Kane energy is 1 eV or more lies 2.43 eV higher. But absorption is strong just above that gap, so the transition across the least direct gap doesn't describe the edge.", "Up to 11 eV, the mean ε₂, smoothed, has peaks of 1.0 at 5.7 eV, 3.4 at 8.5 eV and 3.2 at 10.6 eV.", "The shift exceeds the gap that it corrects, so the strength of the absorption near the edge is uncertain. Where that absorption is strong, the index is uncertain too, even at long wavelengths. In a magnet one shift for all transitions is crude, and those within an ion's own shell, which colour many such crystals, are missing. Local fields would lower the index and the absorption most for light polarised perpendicular to its layers. In our tests on four layered semiconductors, that index less the one within the layers was 0.2 to 0.6 too high, so a large birefringence may be half the real one, and a small one many times too small or of the wrong sign.", "The remaining notes are on the crystal's structure and ground state.", "Without a U, the gap in r²SCAN of a compound with moments on an open d shell can be several times too narrow."]}, "run_times": {"this_property": ["HSE06 single point with band energies (44 atoms, 18 k-points, bands at 6 k-points, spin-polarised): 2.6 min on 32 vCPUs (AMD EPYC).", "r²SCAN single point with independent-particle optics, 2 runs (44 atoms, 80 k-points, spin-polarised): 65 s (1 k-point for the optics, 61 empty bands) and 51 min (123 empty bands) on 16 vCPUs.", "Together these used 15 vCPU-hours."]}}